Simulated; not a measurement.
{"title": "HF replacing OH on (*O)₂Si(OH)₂, on α-quartz SiO₂(0001) with 9.7 geminal silanols per nm²", "sort": "exchange of an end group", "process": "chemical etching, by neutral molecules or atoms in a vacuum, with no ions, light or solvent", "equation": "(*O)₂Si(OH)₂ + HF(g) → (*O)₂SiF(OH) + H₂O(g)", "notation": "A star marks an atom that is bound to the rest of the solid, a dot a dangling bond, and (g) one molecule or atom in the gas.", "surface": "α-quartz SiO₂(0001) with 9.7 geminal silanols per nm².", "molecules": ["HF, hydrogen fluoride"], "series": [{"series": "A molecule breaks one of a surface atom's bonds (the proton's relay: none; the surface: α-quartz SiO₂(0001) with 9.7 geminal silanols per nm²; the site: 1; the bond: to OH; the atom's end groups: (OH)₂; the atom's bonds to the solid: 2)", "what_changes": "the etchant", "here": "HF"}, {"series": "A molecule breaks one of a surface atom's bonds (the etchant: HF; the surface: α-quartz SiO₂(0001) with 9.7 geminal silanols per nm²; the site: 1; the bond: to OH; the atom's end groups: (OH)₂; the atom's bonds to the solid: 2)", "what_changes": "the proton's relay", "here": "none"}, {"series": "A molecule breaks one of a surface atom's bonds (the etchant: HF; the proton's relay: none; the surface: α-quartz SiO₂(0001) with 9.7 geminal silanols per nm²; the site: 1; the atom's bonds to the solid: 2; the kind of bond: an end group's)", "what_changes": "the atom's end groups", "here": "(OH)₂, bond to OH"}, {"series": "A molecule breaks one of a surface atom's bonds (the etchant: HF; the proton's relay: none; the atom's end groups: (OH)₂; the atom's bonds to the solid: 2; the kind of bond: an end group's)", "what_changes": "the surface and its site", "here": "α-quartz SiO₂(0001) with 9.7 geminal silanols per nm²; site 1; (*O)₂Si(OH)₂; bond to OH"}], "method": {"slab": "The slab was cut from the bulk crystal, with five planes of Si. Its lowest layers are held at the bulk's places, and their cut bonds are capped with OH. Its top was annealed with the learned potential PET-MAD-S 1.6, and r²SCAN+rVV10 then chose among several forms. For this record DFT relaxed all but the 56 held atoms of the slab's 147 (Si₃₅H₂₈O₈₄), in a periodic cell of 12.88 by 12.88 Å at 120° (1.44 nm²) that is 25 Å high.", "dft": "Plane-wave PAW DFT, with a cutoff of 570 eV (around which the plane waves fade out), the Γ point alone, Gaussian smearing of 0.01 eV and a dipole correction. Each gas is one molecule in a box, at the same cutoff. Structures were converged on r²SCAN+rVV10's own forces, to 0.03 eV/Å unless a doubt says otherwise, by our optimiser, in which a learned potential only chooses the next point. Each energy is then a single point with a search for lower electronic states, magnetic ones included. The values in HSE06-D3(BJ), rev-vdW-DF2, RPBE and ωB97M-V are such single points on r²SCAN+rVV10's structures, and not those methods' own minima or saddles. RPBE has no dispersion term, so can put a state that dispersion binds, as it does a large adsorbed molecule, far too high.", "search": "Paths were searched with the potential PET-MAD (PET-MAD-S 1.6, learned from r²SCAN without spin), with D3(BJ) added. From 2 choices of reacting atoms it relaxed 173 poses with the bonds half made, tried to climb from 23 of them to saddles, and drove the bonds from 16 other starts, and found 36 paths, repeats included. 5 of the lowest paths were then tried in DFT. The record gives one that runs downhill from the gas if there is one, and otherwise the lowest, preferring those without side reactions. Each saddle has a negative curvature in DFT, and was followed down on both sides. A lower path, or another reaction altogether, may exist. Any barrier between the gas and the path's start wasn't searched for in DFT. Beside those counts, a second search from 35 new starts, with another learned potential, offered DFT two further paths. The lowest product was also sought by a second search, from new starts.", "clusters": "A value “on a cluster” is the slab's in ωB97M-V, plus the named method's less ωB97M-V's on H5FO4Si, which is cut from each structure around the reacting atoms, with H on its 2 cut bonds. A gas is its own cluster. Those runs are the DFT code's, all-electron and scalar-relativistic, with the functionals in x2c-TZVPPall with added diffuse functions, and with no counterpoise correction. CCSD(T) is on restricted Hartree–Fock orbitals, with a frozen core and frozen natural orbitals, in x2c-TZVPPall, and MP2 adds the step to x2c-QZVPPall with diffuse functions, without extrapolating. Whatever the cluster leaves out, such as most of a molecule's binding by dispersion, stays the hybrid's. As a test of the cut, the change from r²SCAN+rVV10 to ωB97M-V in the barrier differs by 0.01 eV between cluster and slab, or 1% of that value. The lowest product has a cluster of its own, around its reacting atoms and any other changed bonds, which is cut from the surface before the step too. No test of that cut is given.", "zero_point_terms": "They are harmonic, from the vibrations of 9 atoms at and around the reacting bonds, with all the others held.", "warnings": "The optimiser's points go through the program's interface for dynamics, which can warn of a trajectory's energy whenever the search jumps to an unrelated structure. A real change of electronic state at a given structure shows against its single point, and is then listed as a doubt."}, "known_errors": ["Where 17 saddles from the same search were set against experiments, mostly for small molecules on silicon and metals, r²SCAN+rVV10's energy from the gas was off by 0.38 eV on average (70% of their mean size), and too low in 16. Against seven measured activation energies of eliminations from silanes, halodisilanes and germanes in the gas, r²SCAN+rVV10 with zero-point terms was off by 0.18 eV on average (8%), and missed our mark on the changes between like reactions (0.28 eV off, or about 100% of their mean size). On those molecules ωB97M-V (7%) and CCSD(T) (5%) met our marks. The highest step of one atom's removal didn't predict the measured activation energies of eight whole etches of Si and SiO₂, and missed our mark. Three of those, all by halogens or their atoms, had a stage for which no path to a stable product was found, and the other five were off by 0.8 eV on average (about 80%).", "In a random 44 steps with a whole barrier, a harder search from another seed moved that by a mean 0.04 eV (3%), and lowered no highest saddle by over 0.05 eV, but in two it found only a barrier 0.3 or 0.5 eV (5 or 48%) higher. Of eight with a partial or stray path, it lowered one by 1.05 eV (75% of those barriers' mean). Of 11 with no barrier, it gave a saddle in one. ", "Energies are electronic ones, extrapolated to no smearing, with no zero-point, thermal or entropy terms and no spin–orbit coupling. They hold for this slab and coverage, and the slab's size wasn't varied for this case."], "reacting_bonds": {"mechanism_searched": "The reacting Si atom gains F, and the O atom from which it parts gains H.", "site_and_mechanism": "directly", "bonds_to_form": ["Si85–F148", "O140–H149"], "bonds_to_break": ["F148–H149", "Si85–O140"]}, "outcome": "Two saddles were found on the path.", "values": [{"quantity": "barrier", "definition": "The energy of saddle 1 less that of the path's start. It's the path's largest rise from a minimum to a later saddle.", "eV": {"r²SCAN+rVV10": 1.04, "CCSD(T) on a cluster": 1.25, "HSE06-D3(BJ)": 1.14, "rev-vdW-DF2": 1.02, "RPBE": 1.21, "ωB97M-V": 1.12}, "agreement": "The slab's 4 methods with dispersion span 0.12 eV, or 12% of r²SCAN+rVV10's value.", "zero_point_term_to_add_eV": {"r²SCAN+rVV10": -0.05}}, {"quantity": "saddle's energy from the gas", "definition": "The energy of saddle 1 less that of the reactants apart. It's negative where the saddle lies below the gas's level.", "eV": {"r²SCAN+rVV10": 0.46, "CCSD(T) on a cluster": 0.8, "HSE06-D3(BJ)": 0.59, "rev-vdW-DF2": 0.48, "RPBE": 0.92, "ωB97M-V": 0.66}, "agreement": "The slab's 4 methods with dispersion agree on the sign, and span 0.20 eV, or 43% of r²SCAN+rVV10's value. RPBE, without dispersion, has the same sign as r²SCAN+rVV10.", "zero_point_term_to_add_eV": {"r²SCAN+rVV10": 0.03}}, {"quantity": "reverse barrier", "definition": "The energy of saddle 1 less that of the path's end. It's the largest such rise on the way back from the path's end.", "eV": {"r²SCAN+rVV10": 1.04, "CCSD(T) on a cluster": 1.28, "HSE06-D3(BJ)": 1.11, "rev-vdW-DF2": 0.99, "RPBE": 1.33, "ωB97M-V": 1.13}, "agreement": "The slab's 4 methods with dispersion span 0.14 eV, or 13% of r²SCAN+rVV10's value.", "zero_point_term_to_add_eV": {"r²SCAN+rVV10": -0.06}}, {"quantity": "adsorption energy", "definition": "The energy of the path's start less that of the reactants apart. It's negative where the gas binds, before it reacts. Only places near the reacting sites were searched.", "eV": {"r²SCAN+rVV10": -0.58, "CCSD(T) on a cluster": -0.44, "HSE06-D3(BJ)": -0.55, "rev-vdW-DF2": -0.55, "RPBE": -0.29, "ωB97M-V": -0.46}, "agreement": "The slab's 4 methods with dispersion agree on the sign, and span 0.12 eV, or 21% of r²SCAN+rVV10's value. RPBE, without dispersion, has the same sign as r²SCAN+rVV10.", "zero_point_term_to_add_eV": {"r²SCAN+rVV10": 0.08}}, {"quantity": "reaction energy", "definition": "The energy of the products apart less that of the reactants apart. It's negative where the step releases energy. The surface after was relaxed from this path's end, and may not be in its lowest form.", "eV": {"r²SCAN+rVV10": -0.02, "CCSD(T) on a cluster": -0.01, "HSE06-D3(BJ)": 0.02, "rev-vdW-DF2": 0.02, "RPBE": -0.16, "ωB97M-V": 0.0}, "agreement": "The slab's 4 methods with dispersion lie on both sides of zero, and span 0.04 eV.", "zero_point_term_to_add_eV": {"r²SCAN+rVV10": 0.0}}, {"quantity": "reaction energy to the lowest product found", "definition": "The same equation's energy, to the lowest product of a separate search over sites and conformers, which a learned potential proposed and DFT relaxed. No path to that product was calculated. This case's series take this value. Its route or site: directly. In it Si85 is bonded to F148, O140, O78 and O77; F148 is bonded to Si85.", "eV": {"r²SCAN+rVV10": -0.12, "CCSD(T) on a cluster": -0.1, "HSE06-D3(BJ)": -0.07, "rev-vdW-DF2": -0.07, "RPBE": -0.2, "ωB97M-V": -0.09}, "agreement": "The slab's 4 methods with dispersion agree on the sign, and span 0.05 eV, or 42% of r²SCAN+rVV10's value. RPBE, without dispersion, has the same sign as r²SCAN+rVV10."}, {"quantity": "reaction energy before anything leaves", "definition": "The energy of the path's end less that of the reactants apart.", "eV": {"r²SCAN+rVV10": -0.58, "CCSD(T) on a cluster": -0.47, "HSE06-D3(BJ)": -0.52, "rev-vdW-DF2": -0.51, "RPBE": -0.41, "ωB97M-V": -0.47}, "agreement": "The slab's 4 methods with dispersion agree on the sign, and span 0.11 eV, or 19% of r²SCAN+rVV10's value. RPBE, without dispersion, has the same sign as r²SCAN+rVV10.", "zero_point_term_to_add_eV": {"r²SCAN+rVV10": 0.1}}, {"quantity": "desorption energy of what leaves", "definition": "The energy of the products apart less that of the path's end. It includes the surface's relaxation afterwards, and no barrier to it was searched for.", "eV": {"r²SCAN+rVV10": 0.56, "CCSD(T) on a cluster": 0.46, "HSE06-D3(BJ)": 0.54, "rev-vdW-DF2": 0.53, "RPBE": 0.25, "ωB97M-V": 0.47}, "agreement": "The slab's 4 methods with dispersion agree on the sign, and span 0.09 eV, or 16% of r²SCAN+rVV10's value. RPBE, without dispersion, has the same sign as r²SCAN+rVV10.", "zero_point_term_to_add_eV": {"r²SCAN+rVV10": -0.09}}], "rate_constants": {"about": "log₁₀ of rates in s⁻¹ over one saddle at one site, by harmonic transition-state theory. Each takes its method's energies, and r²SCAN+rVV10's quantum vibrations of the atoms that the zero-point terms cover, with those under 50 cm⁻¹ raised to that. The spread is that of the methods with dispersion. It isn't the whole error, since tunnelling, other paths, anharmonic motion and the other atoms' entropy are left out. None is given where a barrier is too low for the theory, or from a molecule that the method binds by under 3kT. They haven't been checked against measurements, and aren't rates of growth or etching.", "tables": [{"of": "From the gas over saddle 1. It's for a free site and an ideal gas at 1 Torr, and holds while adsorbed molecules mostly desorb again. None is given where they would mostly fill the site.", "rates": [{"celsius": 25, "log10_per_second": {"r²SCAN+rVV10": -5.6, "CCSD(T) on a cluster": -11.4, "HSE06-D3(BJ)": -7.8, "rev-vdW-DF2": -5.9, "RPBE": -13.3, "ωB97M-V": -9.0}, "spread_in_decades": 5.8}, {"celsius": 250, "log10_per_second": {"r²SCAN+rVV10": -2.3, "CCSD(T) on a cluster": -5.6, "HSE06-D3(BJ)": -3.5, "rev-vdW-DF2": -2.5, "RPBE": -6.7, "ωB97M-V": -4.2}, "spread_in_decades": 3.3}, {"celsius": 600, "log10_per_second": {"r²SCAN+rVV10": -0.5, "CCSD(T) on a cluster": -2.5, "HSE06-D3(BJ)": -1.3, "rev-vdW-DF2": -0.6, "RPBE": -3.1, "ωB97M-V": -1.7}, "spread_in_decades": 2.0}]}, {"of": "From the path's start over saddle 1. The molecule can desorb instead, so this doesn't rank gases by how readily they react.", "rates": [{"celsius": 25, "log10_per_second": {"r²SCAN+rVV10": -4.6, "CCSD(T) on a cluster": -8.1, "HSE06-D3(BJ)": -6.3, "rev-vdW-DF2": -4.3, "RPBE": -7.4, "ωB97M-V": -6.0}, "spread_in_decades": 3.8}, {"celsius": 250, "log10_per_second": {"r²SCAN+rVV10": 2.7, "CCSD(T) on a cluster": 0.7, "HSE06-D3(BJ)": 1.7, "rev-vdW-DF2": 2.8, "RPBE": 1.0, "ωB97M-V": 1.9}, "spread_in_decades": 2.1}, {"celsius": 600, "log10_per_second": {"r²SCAN+rVV10": 6.5, "CCSD(T) on a cluster": 5.3, "HSE06-D3(BJ)": 5.9, "rev-vdW-DF2": 6.5, "RPBE": null, "ωB97M-V": 6.0}, "spread_in_decades": 1.2}]}, {"of": "Backwards from the path's end over saddle 1. The molecule can desorb instead, so this doesn't rank gases by how readily they react.", "rates": [{"celsius": 25, "log10_per_second": {"r²SCAN+rVV10": -4.7, "CCSD(T) on a cluster": -8.7, "HSE06-D3(BJ)": -5.9, "rev-vdW-DF2": -3.9, "RPBE": -9.6, "ωB97M-V": -6.3}, "spread_in_decades": 4.8}, {"celsius": 250, "log10_per_second": {"r²SCAN+rVV10": 2.2, "CCSD(T) on a cluster": -0.1, "HSE06-D3(BJ)": 1.5, "rev-vdW-DF2": 2.7, "RPBE": -0.5, "ωB97M-V": 1.3}, "spread_in_decades": 2.8}, {"celsius": 600, "log10_per_second": {"r²SCAN+rVV10": 5.9, "CCSD(T) on a cluster": 4.5, "HSE06-D3(BJ)": 5.5, "rev-vdW-DF2": 6.2, "RPBE": null, "ωB97M-V": 5.4}, "spread_in_decades": 1.7}]}]}, "states": {"about": "All of these are r²SCAN+rVV10's, unless a key names another method. An atom's number is its place in the cell, and a bonded neighbour is any atom within about 1.3 times the sum of the covalent radii, which at a saddle can be a mere contact. Energies count from the surface before the step, with any arriving gas far away. An imaginary wavenumber is from DFT's curvature along a direction that the optimiser's model gave, so its size is a lower limit. Stiff vibrations are the harmonic ones above 1300 cm⁻¹, of the atoms around the reacting bonds alone. A slab's gap and edges are those of the whole thin slab at its k-points, surface states and underside included, so they aren't the material's own. Where a molecule has no bound empty level, its LUMO is a state of its box. The dipole is the whole cell's, and is positive where its positive end is on top.", "in_order": [{"state": "the surface before the step", "is": "a minimum", "lengths_Å": {"Si85–O140": 1.62}, "stiff_vibrations_per_cm": [3461, 3602], "bonded_neighbours_Å": {"Si85": "O140 1.62, O78 1.62, O77 1.62, O120 1.64", "O140": "H147 0.98, Si85 1.62"}, "bader_charges_e": {"Si85": 3.35, "O140": -1.5}, "gap_eV": {"r²SCAN+rVV10": 6.47, "HSE06-D3(BJ)": 7.65}, "band_edges_from_the_vacuum_eV": {"r²SCAN+rVV10": {"highest_filled": -8.38, "lowest_empty": -1.91}, "HSE06-D3(BJ)": {"highest_filled": -9.3, "lowest_empty": -1.64}}, "dipole_e_Å": -0.06}, {"state": "the arriving gas", "is": "a molecule of HF", "lengths_Å": {"F148–H149": 0.92}, "stiff_vibrations_per_cm": [4095], "bonded_neighbours_Å": {"F148": "H149 0.92", "H149": "F148 0.92"}, "bader_charges_e": {"F148": -0.72, "H149": 0.72}, "homo_lumo_gap_eV": {"r²SCAN+rVV10": 9.73, "HSE06-D3(BJ)": 10.74}}, {"state": "the path's start", "is": "a minimum", "energy_eV": -0.58, "lengths_Å": {"Si85–F148": 3.68, "O140–H149": 1.5, "F148–H149": 0.97, "Si85–O140": 1.63}, "stiff_vibrations_per_cm": [2995, 3240, 3576], "bonded_neighbours_Å": {"Si85": "O77 1.61, O78 1.61, O140 1.63, O120 1.63", "O140": "H147 0.99, Si85 1.63", "F148": "H149 0.97", "H149": "F148 0.97"}, "bader_charges_e": {"Si85": 3.35, "O140": -1.5, "F148": -0.77, "H149": 0.74, "sum over the atoms from the gas": -0.03}, "gap_eV": {"r²SCAN+rVV10": 6.46, "HSE06-D3(BJ)": 7.65}, "dipole_e_Å": -0.22}, {"state": "saddle 1", "is": "a saddle", "energy_eV": 0.46, "lengths_Å": {"Si85–F148": 2.16, "O140–H149": 1.03, "F148–H149": 1.42, "Si85–O140": 1.71}, "angles_deg": {"H149–F148–Si85": 67, "O140–Si85–F148": 69, "F148–H149–O140": 128, "Si85–O140–H149": 95}, "imaginary_wavenumber_per_cm": 299, "stiff_vibrations_per_cm": [1364, 2354, 2748, 3613], "bonded_neighbours_Å": {"Si85": "O78 1.61, O120 1.63, O77 1.65, O140 1.71, F148 2.16", "O140": "H149 1.03, H147 1.04, Si85 1.71", "F148": "Si85 2.16", "H149": "O140 1.03"}, "bader_charges_e": {"Si85": 3.35, "O140": -1.45, "F148": -0.8, "H149": 0.68}, "gap_eV": {"r²SCAN+rVV10": 6.42, "HSE06-D3(BJ)": 7.6}, "dipole_e_Å": -0.15}, {"state": "intermediate 1", "is": "a minimum", "energy_eV": 0.16, "lengths_Å": {"Si85–F148": 1.71, "O140–H149": 0.97, "F148–H149": 1.96, "Si85–O140": 1.79}}, {"state": "saddle 2", "is": "a saddle", "energy_eV": 0.22, "lengths_Å": {"Si85–F148": 1.7, "O140–H149": 0.97, "F148–H149": 1.98, "Si85–O140": 1.88}, "angles_deg": {"H149–F148–Si85": 79, "O140–Si85–F148": 78, "F148–H149–O140": 94, "Si85–O140–H149": 106}, "imaginary_wavenumber_per_cm": 72, "stiff_vibrations_per_cm": [1633, 2971, 3648, 3759], "bonded_neighbours_Å": {"Si85": "O120 1.65, O78 1.65, O77 1.68, O140 1.88, F148 1.70", "O140": "H149 0.97, H147 1.01, Si85 1.88", "F148": "Si85 1.70", "H149": "O140 0.97"}, "bader_charges_e": {"Si85": 3.36, "O140": -1.32, "F148": -0.87, "H149": 0.63}, "gap_eV": {"r²SCAN+rVV10": 6.28, "HSE06-D3(BJ)": 7.46}, "dipole_e_Å": 0.11}, {"state": "the path's end", "is": "a minimum", "energy_eV": -0.58, "lengths_Å": {"Si85–F148": 1.59, "O140–H149": 0.98, "F148–H149": 4.25, "Si85–O140": 3.67}, "stiff_vibrations_per_cm": [1659, 2888, 3460, 3855], "bonded_neighbours_Å": {"Si85": "F148 1.59, O120 1.61, O78 1.61, O77 1.61", "O140": "H147 0.96, H149 0.98", "F148": "Si85 1.59", "H149": "O140 0.98"}, "bader_charges_e": {"Si85": 3.36, "O140": -1.2, "F148": -0.88, "H149": 0.64}, "gap_eV": {"r²SCAN+rVV10": 6.28, "HSE06-D3(BJ)": 7.47}, "dipole_e_Å": 0.02}, {"state": "the surface after the step", "is": "a minimum", "lengths_Å": {"Si85–F148": 1.58}, "stiff_vibrations_per_cm": [3523], "bonded_neighbours_Å": {"Si85": "F148 1.58, O77 1.61, O78 1.61, O120 1.62", "F148": "Si85 1.58"}, "bader_charges_e": {"Si85": 3.36, "F148": -0.87}, "gap_eV": {"r²SCAN+rVV10": 6.27, "HSE06-D3(BJ)": 7.47}, "band_edges_from_the_vacuum_eV": {"r²SCAN+rVV10": {"highest_filled": -8.22, "lowest_empty": -1.95}, "HSE06-D3(BJ)": {"highest_filled": -9.15, "lowest_empty": -1.69}}, "dipole_e_Å": -0.09}, {"state": "the leaving gas", "is": "a molecule of H₂O", "lengths_Å": {"O140–H149": 0.96}, "stiff_vibrations_per_cm": [1643, 3812, 3914], "bonded_neighbours_Å": {"O140": "H149 0.96, H147 0.96", "H149": "O140 0.96"}, "bader_charges_e": {"O140": -1.14, "H149": 0.57}, "homo_lumo_gap_eV": {"r²SCAN+rVV10": 7.22, "HSE06-D3(BJ)": 7.97}}]}, "structures": {"about": "Positions in Å of the reacting groups and the atoms that hold them, with the vacuum along +z. The minima and saddles are r²SCAN+rVV10's. The slab is periodic in its plane, so two bonded atoms may be printed a cell apart.", "the path's start": "O77 -4.93 10.12 12.95; O78 -2.74 11.26 13.81; Si85 -4.08 10.47 14.27; O120 -4.95 11.45 15.24; O140 -3.58 9.15 15.09; H147 -3.93 8.23 15.04; F148 -1.92 9.10 16.92; H149 -2.62 9.13 16.25", "saddle 1": "O77 -4.93 10.12 13.10; O78 -2.69 11.13 13.67; Si85 -3.96 10.44 14.39; O120 -4.89 11.38 15.34; O140 -3.70 8.87 15.00; H147 -4.03 7.88 14.99; F148 -2.55 10.45 16.02; H149 -3.09 9.16 15.78", "saddle 2": "O77 -4.83 9.98 13.23; O78 -2.74 11.16 13.68; Si85 -3.94 10.47 14.57; O120 -4.94 11.54 15.31; O140 -4.51 8.91 15.47; H147 -4.46 7.95 15.15; F148 -2.78 10.34 15.81; H149 -4.07 8.92 16.32", "the path's end": "O77 -4.96 10.17 13.08; O78 -2.63 11.23 13.70; Si85 -3.93 10.48 14.29; O120 -4.56 11.40 15.45; O140 -6.36 10.50 17.04; H147 -6.30 9.59 17.35; F148 -3.40 9.12 14.91; H149 -7.11 10.53 16.42"}, "run_times": ["search for the step's paths with the learned potential PET-MAD and D3(BJ) (149 atoms): 3,168 s on 16 vCPUs (AMD EPYC).", "starts for a second search with the learned potential PET-MAD and D3(BJ) (149 atoms): 599 s on 8 vCPUs (AMD EPYC).", "searches for saddles and their ends with a learned potential, and not DFT (149 atoms): 53 s on one shared H100.", "single points on a second search's paths with the learned potential PET-MAD and D3(BJ) (149 atoms): 159 s on 4 vCPUs (AMD EPYC).", "r²SCAN+rVV10 relaxation, with the learned potential PET-MAD choosing the steps, 9 runs (146 to 149 atoms): 54 to 127 s each on 16 vCPUs (AMD EPYC, Intel Xeon).", "r²SCAN+rVV10 single point, with a search for lower electronic states, 14 runs (146 to 149 atoms): 66 to 102 s each on 16 vCPUs (AMD EPYC, Intel Xeon).", "r²SCAN+rVV10 relaxation of a molecule in the DFT code, with the learned potential PET-MAD choosing the steps, 2 runs (2 to 3 atoms): 11 to 23 s each on 8 vCPUs (AMD EPYC).", "r²SCAN+rVV10 single point of a molecule in the DFT code, with a search for lower electronic states, 2 runs (2 to 3 atoms): 17 to 23 s each on 8 vCPUs (AMD EPYC).", "r²SCAN+rVV10 search for saddles and their ends in the DFT code, with the learned potential PET-MAD choosing the steps (149 atoms): 1,440 s on 16 vCPUs (AMD EPYC).", "search for the lowest product with the learned potential PET-MAD and D3(BJ) (149 atoms): 769 s on 16 vCPUs (AMD EPYC).", "first guesses at the step's saddles with the learned potential PET-MAD and D3(BJ) (149 atoms): 435 s on 16 vCPUs (Intel Xeon).", "relaxations with a learned potential, and not DFT (146 atoms): 15 s on one shared H100.", "checks of the proposed structures with the learned potential PET-MAD and D3(BJ) (149 atoms): 32 s on 8 vCPUs (Intel Xeon).", "rev-vdW-DF2 single point, with a search for lower electronic states, 2 runs (146 to 147 atoms): 56 to 62 s each on 16 vCPUs (AMD EPYC).", "RPBE single point, with a search for lower electronic states, 2 runs (146 to 147 atoms): 41 to 42 s each on 16 vCPUs (AMD EPYC).", "HSE06-D3(BJ) single point, with a search for lower electronic states, 2 runs (146 to 147 atoms): 12 to 13 s each on one H200.", "ωB97M-V single point, with a search for lower electronic states, 2 runs (146 to 147 atoms): 23 to 28 s each on one H200.", "rev-vdW-DF2 single point of a molecule in the DFT code, with a search for lower electronic states, 2 runs (2 to 3 atoms): 9 to 16 s each on 8 vCPUs (AMD EPYC).", "RPBE single point of a molecule in the DFT code, with a search for lower electronic states, 2 runs (2 to 3 atoms): 6 to 11 s each on 8 vCPUs (AMD EPYC).", "HSE06-D3(BJ) single point of a molecule in the DFT code, with a search for lower electronic states, 2 runs (2 to 3 atoms): 12 to 27 s each on 8 vCPUs (AMD EPYC, Intel Xeon).", "ωB97M-V single point of a molecule in the DFT code, with a search for lower electronic states, 2 runs (2 to 3 atoms): 30 to 44 s each on 8 vCPUs (AMD EPYC).", "rev-vdW-DF2 single points on 5 structures in the DFT code, with a search for lower electronic states (149 atoms): 274 s on 16 vCPUs (AMD EPYC).", "RPBE single points on 5 structures in the DFT code, with a search for lower electronic states (149 atoms): 187 s on 16 vCPUs (AMD EPYC).", "HSE06-D3(BJ) single points on 5 structures in the DFT code, with a search for lower electronic states (149 atoms): 88 s on one H200.", "ωB97M-V single points on 5 structures in the DFT code, with a search for lower electronic states (149 atoms): 172 s on one H200.", "r²SCAN+rVV10 force constants by finite differences in the DFT code, 6 runs (146 to 149 atoms): 371 to 680 s each on 16 vCPUs (AMD EPYC).", "r²SCAN+rVV10 force constants by finite differences in the DFT code, 2 runs (2 to 3 atoms): 25 to 48 s each on 8 vCPUs (AMD EPYC).", "single points of a molecule or a capped cluster in HSE06-D3(BJ), ωB97M-V, r²SCAN+rVV10, in a triple-zeta basis, in the DFT code, 9 runs (2 to 11 atoms): 3 to 16 s each on 8 vCPUs (AMD EPYC, AMD EPYC 9755, Intel Xeon).", "CCSD(T) of a molecule or a capped cluster in a triple-zeta basis, with MP2 in a quadruple-zeta one, in the DFT code, 5 runs (2 to 9 atoms): 4 to 34 s each on 8 vCPUs (AMD EPYC, AMD EPYC 9755, Intel Xeon).", "CCSD(T) of a molecule or a capped cluster in a triple-zeta basis, with MP2 in a quadruple-zeta one, in the DFT code, 4 runs (11 atoms): 23 to 30 s each on 16 vCPUs (AMD EPYC)."]}